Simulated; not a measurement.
{"formula": "C24H36N10Ni", "space_group": "P-1", "property": "effective masses", "method": {"name": "r²SCAN+rVV10 without spin–orbit coupling or phonons, as the bare bands' conductivity masses, averaged over each edge's carriers at 300 K", "program": "The DFT code and BoltzTraP2 26.3.1"}, "notes": ["A carrier's mass is the harmonic mean over directions.", "The distance to the next band is the least at one k-point, among the states within 0.1 eV of the edge.", "Values are capped at 50 mₑ. A heavier mass is only rough, and the interpolation's noise can make it far too light.", "Coordinates of k are in the reciprocal axes of the conventional cell.", "The remaining notes are on the crystal's structure and ground state.", "In a crystal of molecules, the gap in r²SCAN+rVV10 was typically 35 to 45% narrower than by G₀W₀ in our tests."], "caution": "Some of these results are doubtful; see the notes after them.", "structure": {"cell": {"a": 5.968, "b": 9.6, "c": 11.131, "alpha": 81.21, "beta": 78.6, "gamma": 76.17}, "sites": [["Ni", "1a", 0, 0, 0], ["C", "2i", 0.0262, 0.3323, 0.6525], ["C", "2i", 0.0402, 0.7808, 0.2656], ["C", "2i", 0.0863, 0.1448, 0.3533], ["C", "2i", 0.1104, 0.0821, 0.7421], ["C", "2i", 0.1636, 0.8323, 0.8039], ["C", "2i", 0.243, 0.3136, 0.5754], ["C", "2i", 0.25, 0.6522, 0.6594], ["C", "2i", 0.2692, 0.4269, 0.0861], ["C", "2i", 0.2918, 0.284, 0.919], ["C", "2i", 0.3261, 0.064, 0.6611], ["C", "2i", 0.3917, 0.1776, 0.58], ["C", "2i", 0.3996, 0.7786, 0.9539], ["N", "2i", 0.0566, 0.9694, 0.8307], ["N", "2i", 0.119, 0.7883, 0.7019], ["N", "2i", 0.3036, 0.8974, 0.0073], ["N", "2i", 0.3075, 0.7359, 0.8669], ["N", "2i", 0.407, 0.3146, 0.0116], ["H", "2i", 0.0383, 0.1146, 0.4523], ["H", "2i", 0.093, 0.5627, 0.3501], ["H", "2i", 0.1098, 0.3947, 0.1381], ["H", "2i", 0.1795, 0.3841, 0.8865], ["H", "2i", 0.2014, 0.2212, 0.342], ["H", "2i", 0.1808, 0.0495, 0.3091], ["H", "2i", 0.2066, 0.7626, 0.2043], ["H", "2i", 0.1856, 0.5599, 0.7128], ["H", "2i", 0.2946, 0.4032, 0.5133], ["H", "2i", 0.2332, 0.6541, 0.5632], ["H", "2i", 0.1824, 0.2043, 0.9553], ["H", "2i", 0.2198, 0.5258, 0.0254], ["H", "2i", 0.3726, 0.4463, 0.1494], ["H", "2i", 0.3915, 0.919, 0.0688], ["H", "2i", 0.4165, 0.2443, 0.8393], ["H", "2i", 0.4335, 0.6372, 0.6671], ["H", "2i", 0.4455, 0.9595, 0.6652], ["H", "2i", 0.5616, 0.1592, 0.5209]], "relaxed_in": "r²SCAN+rVV10", "starting_structure": "a measured one from the Crystallography Open Database"}, "values": {"electron_mass_mₑ": 7.4, "electron_masses_by_direction_mₑ": {"at 6° from [10−1]": 3.8, "at 30° from a": 12, "at 2° from b": 20}, "electron_density_of_states_mass_mₑ": 7.1, "effective_density_of_conduction_states_at_300_K_per_cm3": 4.7e+20, "conduction_bottom_at": "near k = (0.39, 0.23, 0.39)", "distance_to_the_next_conduction_band_eV": 0.52, "hole_mass_mₑ": 8.7, "hole_masses_by_direction_mₑ": {"along a": 3.4, "at 7° from the normal to the ac plane": 23, "normal to the ab plane": "over 50"}, "hole_density_of_states_mass_mₑ": 8.8, "effective_density_of_valence_states_at_300_K_per_cm3": 6.5e+20, "valence_top_at": "zone-boundary point k = (0, 0, 0.5)", "distance_to_the_next_valence_band_eV": 0.01}, "ground_state": {"method": "r²SCAN+rVV10", "program": "dft", "energy_above_hull_meV_per_atom": 159, "magnetic_order": "none"}, "notes_on_the_results": {"notes": ["Holes, whose edge lies at the zone-boundary point k = (0, 0, 0.5): 3.41 mₑ along a, 22.8 at 7° from the normal to the ac plane and 150 normal to the ab plane, with a harmonic mean of 8.73. Their density-of-states mass, with all bands and valleys, is 8.77 mₑ. At the edge's own wavevector, the next band lies 0.13 eV lower. Among the states within 0.1 eV of the edge, that vertical distance falls to about 0.01 eV.", "HSE06 puts the conduction bottom at zone-boundary point k = (0.5, 0.5, 0.5), so the electrons' masses may differ from these.", "The gap of these bands, 2.06 eV, is well under HSE06's with spin–orbit coupling, 3.68, so their edges may be other states than the real ones, or have other shapes.", "The remaining notes are on the crystal's structure and ground state.", "Its volume ends 6% smaller than in the measured structure from which it began. The calculation leaves out thermal and zero-point expansion."], "on_the_method": {"known_error": "We have no test on crystals of molecules or on bands as narrow as its electrons' and holes', whose masses depend strongly on the functional, and whose real carriers often hop as small polarons."}}, "run_times": {"this_property": ["r²SCAN+rVV10 single point with band energies, 6 runs (71 atoms, 16 k-points): from 7 s (bands at 1 k-point) to 48 s (bands at 320 k-points) on 16 vCPUs (AMD EPYC), summing to 2.8 min.", "BoltzTraP2, band interpolation and Boltzmann transport (71 atoms, 4 bands, 353 irreducible k-points): 4 s on 4 vCPUs (AMD EPYC).", "Together these used 45 vCPU-minutes."]}}